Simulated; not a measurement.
{"formula": "Ac4Ni3FeO12", "space_group": "P-1", "property": "Mössbauer parameters", "of": {"nucleus": "57Fe"}, "method": {"name": "r²SCAN", "program": "dft", "known_error": ""}, "notes": ["The parameters are for atoms at rest. Velocities are for the γ ray of 14.41 keV. They are calculated without the U, on the structure and in the magnetic order that r²SCAN+U gave. The splitting has the sign of eQVzz, for the excited level's tabulated quadrupole moment Q of +160 mb (Stone, IAEA, INDC(NDS)-0833, 2021).", "The isomer shift is against α-iron, at room temperature, from the density at the nucleus by a straight line that is fitted to the measured shifts of 37 sites. It puts iron(III) oxides about 0.1 mm/s too high, and high-spin iron(II) salts as much too low. A negative field opposes the moment. The field isn't given as a value for a crystal with a gap, or with O, S, F, Cl or Br, since in high-spin iron(III) salts the functional gives only about 55% of the measured one, and in high-spin iron(II) salts the orbital and dipolar parts, which are left out, can cancel most of it.", "The gradients are those of the magnetic state, whose order, uneven filling of the orbitals or slight distortion can give a site a gradient or an asymmetry that the structure's symmetry forbids.", "The values leave out spin–orbit coupling.", "The remaining notes are on the crystal's structure and ground state.", "r²SCAN+U can choose the wrong magnetic order, or give one to a crystal that really has none."], "caution": "The crystal's structure or ground state is in some doubt; see the notes after the results.", "values": {"sites": {"Fe": {"isomer_shift_mm_per_s": 0.19, "quadrupole_splitting_mm_per_s": 0.06, "contact_hyperfine_field_T": null, "spin_moment_in_atomic_sphere_μB": 3.41}}}, "structure": {"cell": {"a": 5.545, "b": 5.547, "c": 7.857, "alpha": 90, "beta": 89.93, "gamma": 90}, "sites": [["Ni", "1a", 0, 0, 0], ["Ni", "1b", 0, 0, 0.5], ["Ni", "1e", 0.5, 0.5, 0], ["Fe", "1h", 0.5, 0.5, 0.5], ["Ac", "2i", 0, 0.4998, 0.2455], ["Ac", "2i", 0.5, 0.0001, 0.7545], ["O", "2i", -0.0001, 0.9913, 0.7516], ["O", "2i", 0.2415, 0.2587, 0.9959], ["O", "2i", 0.2416, 0.7353, 0.496], ["O", "2i", 0.2647, 0.2416, 0.5041], ["O", "2i", 0.2588, 0.7585, 0.004], ["O", "2i", 0.5, 0.5078, 0.7487]], "relaxed_in": "r²SCAN+U (U = 2.4 eV on Ni and 2.5 eV on Fe)", "starting_structure": "a guess, made by putting other elements into another crystal's structure, and relaxing or resizing it with learned potentials"}, "ground_state": {"method": "r²SCAN+U", "program": "dft", "energy_above_hull_meV_per_atom": 0, "magnetic_order": "ferromagnetic"}, "notes_on_the_results": {"notes": ["At Fe, a coarser mesh of k-points changes the quadrupole splitting by 0.03 mm/s.", "So its gradient, in 10²¹ V/m², isn't given as a value: Vzz = +0.34 along c (towards a neighbouring O) and η = 0.03.", "At Fe the calculation gives a contact hyperfine field of −9.7 T.", "By Löwdin's projections, Fe's d orbitals hold 5.89 electrons, and dxy + dx²−y² − (dxz + dyz)/2 − dz² is −0.01, with z along the axis of Vzz. These counts move charge from anions to cations, so they compare only between sites with like neighbours, and to about 0.03 electron. A positive imbalance makes Vzz more positive, but uneven p orbitals, which aren't counted, often outweigh it.", "The remaining notes are on the crystal's structure and ground state.", "The crystal's structure is within 0.1 Å of space group P4/m.", "The electrons with a U may settle in several states, and this is the lowest that a search found in this cell.", "The crystal comes out as a metal with its U, which suits insulators: a U favours moments, and an order of charges or orbitals that would open a gap can be missed."]}, "run_times": {"this_property": ["r²SCAN single point, 3 runs (20 atoms, spin-polarised): from 35 s (36 k-points) to 4.8 min (378 k-points) on 16 vCPUs (Intel Xeon), summing to 9.9 min.", "r²SCAN single point with electric field gradients, 2 runs (20 atoms, spin-polarised): 3.3 min (378 k-points) and 6.8 min (768 k-points) on 16 vCPUs (Intel Xeon).", "Together these used 5.3 vCPU-hours."]}}